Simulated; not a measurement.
{"formula": "C5H6N2O3", "space_group": "P2_1/c", "property": "orbital make-up of the electronic states", "method": {"name": "r²SCAN+rVV10, with Löwdin's projections of the states", "program": "our DFT code", "known_error": "In our tests on 61 crystals, our DFT code and VASP agreed within 0.05 eV on a centre and 1 point on a share nine times in ten, but another choice of orbitals often changes a share by 10 to 60% of itself, and typically moves a centre by 0.1 eV, or by 0.3 for an early metal's d and 0.7 for a metal's p."}, "notes": ["Our DFT code projects the states on free atoms' orbitals, made orthogonal by Löwdin's method, and our own script averages over energy, so counts and shares are approximate.", "A shell's centre is the mean energy of the middle 80% of its filled states, over all its element's atoms, and its marks are the means around their 10% and 90% points. Its count includes its share of the bonds, so a formally empty shell has one too.", "What a shell has below the lowest energy that is counted, as in the 2s bands of N, O and F, is left out, so its count can be short.", "Energies are from the valence-band top, and states are counted down to −12 eV. A shell may have gaps between its marks, so its centre is a mean and needn't be a level. Weight in a distant band can pull a mark far out, and the centre too.", "The shares of the highest filled and the lowest empty state are means over any states that are degenerate with them. Those within 0.3 eV can differ, since a flatter band nearby can outweigh that state.", "The rest of the states lies in shells that aren't named, such as most elements' outer s, or in no orbital, as between the atoms.", "The remaining notes are on the crystal's structure and ground state.", "In a crystal of molecules, the gap in r²SCAN+rVV10 was typically 35 to 45% narrower than by G₀W₀ in our tests."], "values": {"filled_shells": {"C 2p": {"electrons_per_atom": 2.5, "centre_eV": -5.07, "lower_mark_eV": -9.4, "upper_mark_eV": -1.2}, "H 1s": {"electrons_per_atom": 0.6, "centre_eV": -6.28, "lower_mark_eV": -9.7, "upper_mark_eV": -2.2}, "O 2p": {"electrons_per_atom": 4.8, "centre_eV": -3.2, "lower_mark_eV": -7.1, "upper_mark_eV": -0.3}, "N 2p": {"electrons_per_atom": 3.2, "centre_eV": -4.83, "lower_mark_eV": -9.7, "upper_mark_eV": -0.7}}, "shares_within_0.3_eV_of_the_valence_band_top_percent": {"O 2p": 58, "C 2p": 20, "N 2p": 12, "H 1s": 7, "the rest": 4}, "shares_within_0.3_eV_of_the_conduction_band_bottom_percent": {"C 2p": 44, "N 2p": 40, "O 2p": 13, "the rest": 3}, "shares_of_the_highest_filled_state_percent": {"O 2p": 34, "N 2p": 34, "C 2p": 31, "the rest": 1}, "shares_of_the_lowest_empty_state_percent": {"N 2p": 45, "C 2p": 43, "O 2p": 8, "the rest": 4}}, "structure": {"cell": {"a": 8.634, "b": 6.336, "c": 10.975, "beta": 105.4}, "sites": [["C", "4e", 0.1018, 0.0343, 0.169], ["C", "4e", 0.1809, 0.5916, 0.5901], ["C", "4e", 0.1811, 0.6845, 0.092], ["C", "4e", 0.2546, 0.579, 0.0152], ["C", "4e", 0.3313, 0.6969, 0.9363], ["H", "4e", 0.1023, 0.2064, 0.1544], ["H", "4e", 0.1205, 0.6045, 0.1539], ["H", "4e", 0.2589, 0.0918, 0.5114], ["H", "4e", 0.3625, 0.4907, 0.3819], ["H", "4e", 0.4085, 0.1482, 0.3249], ["H", "4e", 0.4726, 0.1982, 0.7369], ["O", "4e", 0.0389, 0.5456, 0.7444], ["O", "4e", 0.4074, 0.6202, 0.8649], ["O", "4e", 0.4043, 0.206, 0.7948], ["N", "4e", 0.2461, 0.0191, 0.015], ["N", "4e", 0.3167, 0.5869, 0.4416]], "relaxed_in": "r²SCAN+rVV10", "starting_structure": "a measured one from the Crystallography Open Database"}, "ground_state": {"method": "r²SCAN+rVV10", "program": "our DFT code", "energy_above_hull_meV_per_atom": 264, "magnetic_order": "none"}, "notes_on_the_results": {"notes": ["The remaining notes are on the crystal's structure and ground state.", "Its volume ends 10% smaller than in the measured structure from which it began. The calculation leaves out thermal and zero-point expansion."]}, "run_times": {"this_property": ["Our DFT code, r²SCAN+rVV10 single point with density of states (64 atoms, 36 k-points, 378-point k-mesh for the density of states): 2.6 min on 16 vCPUs (Intel Xeon)."]}}